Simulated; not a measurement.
{"formula": "HfTi2Ni2Pd2As4", "space_group": "Pm", "property": "Bader charges", "method": {"name": "r²SCAN, with Bader's analysis of the density", "program": "our DFT code", "known_error": "In our tests on over 100 crystals, our DFT code's and VASP's mean charges of an element differed by 0.01 e in the median, and by about 0.3 e at most, in perchlorates, where our DFT code's match a calculation with all the electrons."}, "notes": ["Sites are numbered by element in the order of the structure's list, and are given only where an element's atoms differ by 0.05 e or more.", "A Bader charge is not an oxidation state: in a salt it's usually smaller, and in an alloy it also counts how the atoms share the space.", "Our own script averages the atoms' charges, and gives any maximum of the density on a bond between two like atoms of a non-metal or metalloid to those atoms.", "Electrons between the atoms, as in an electride, count as an atom's unless the density has a maximum there.", "The values leave out spin–orbit coupling."], "caution": "The crystal's structure or ground state is in some doubt; see the notes after the results.", "values": {"mean_charges_e": {"Hf": 1.72, "Ti": 1.45, "Ni": -0.11, "Pd": -0.59, "As": -0.81}, "charges_of_unlike_sites_e": {"Ni1": -0.14, "Ni2": -0.08, "As1": -0.75, "As2": -1.02, "As3": -0.79, "As4": -0.67}, "mean_basin_volumes_Å3": {"Hf": 13.3, "Ti": 10.5, "Ni": 12.8, "Pd": 17.4, "As": 20.1}}, "structure": {"cell": {"a": 6.331, "b": 3.786, "c": 7.307, "beta": 90.07}, "sites": [["Hf", "1a", 0, 0, 0], ["Ti", "1b", 0.0693, 0.5, 0.6257], ["Ti", "1b", 0.5618, 0.5, 0.4846], ["Ni", "1b", 0.16, 0.5, 0.2539], ["Ni", "1b", 0.6756, 0.5, 0.8631], ["Pd", "1a", 0.3823, 0, 0.7428], ["Pd", "1a", 0.8974, 0, 0.3719], ["As", "1a", 0.299, 0, 0.4047], ["As", "1a", 0.7793, 0, 0.6894], ["As", "1b", 0.2959, 0.5, 0.9498], ["As", "1b", 0.7474, 0.5, 0.177]], "relaxed_in": "r²SCAN", "starting_structure": "a calculated one from the Open Quantum Materials Database"}, "ground_state": {"method": "r²SCAN", "program": "our DFT code", "energy_above_hull_meV_per_atom": 38, "magnetic_order": "none"}, "notes_on_the_results": {"notes": ["The remaining notes are on the crystal's structure and ground state.", "The ground state's bands, in r²SCAN, touch or overlap only slightly, and that functional can close a real gap."]}, "run_times": {"this_property": ["Our DFT code, r²SCAN single point with Bader charges (11 atoms, 500 k-points): 47 s on 16 vCPUs (Intel Xeon)."]}}